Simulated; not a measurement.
{"formula": "La2MgAl7", "space_group": "P-4m2", "property": "relaxed structure and formation energy", "method": {"name": "r²SCAN", "program": "dft", "known_error": "On alloys and other crystals with few anions or none in our tests, it missed measured formation enthalpies by 0.05 eV per atom and volumes by 1.5% on average. Its competing phases and elements may have used one too. Put on one zero, their energies agreed within 0.13 meV per atom in nine of ten, but about one magnetic run in fifty ended in another state."}, "notes": ["A learned potential took the relaxation's first steps, and DFT finished it. No distortion of lower symmetry was looked for, except any that an order of spins or orbitals brings, so the crystal may be unstable against one.", "The hull is built from a list of measured and predicted phases of these elements, in the same method. Most of those were relaxed by a learned potential and then loosely by DFT, which in a few left the potential's cell as it was.", "The states at the Fermi level are averaged over about 0.1 eV.", "A label such as Al1 counts that element's sites, in the structure's order.", "The formation energy is relative to double hcp La, hcp Mg and fcc Al.", "Our list of phases has no other structure of this formula, so none was compared."], "structure": {"cell": {"a": 4.384, "c": 11.359}, "sites": [["La", "2g", 0, 0.5, 0.2587], ["Mg", "1a", 0, 0, 0], ["Al", "1b", 0.5, 0.5, 0], ["Al", "1c", 0.5, 0.5, 0.5], ["Al", "1d", 0, 0, 0.5], ["Al", "2g", 0, 0.5, 0.6327], ["Al", "2g", 0, 0.5, 0.8575]], "relaxed_in": "r²SCAN", "before_relaxation": {"source": "a calculated one from the Alexandria database", "space_group": "P-4m2", "cell": {"a": 4.391, "c": 11.355}, "sites": [["La", "2g", 0, 0.5, 0.2572], ["Mg", "1a", 0, 0, 0], ["Al", "1b", 0.5, 0.5, 0], ["Al", "1c", 0.5, 0.5, 0.5], ["Al", "1d", 0, 0, 0.5], ["Al", "2g", 0, 0.5, 0.6334], ["Al", "2g", 0, 0.5, 0.858]]}}, "values": {"formation_energy_eV_per_atom": -0.37, "energy_above_hull_meV_per_atom": 18, "cohesive_energy_eV_per_atom": 3.84, "band_gap_eV": 0.0, "states_at_fermi_level_per_eV_per_atom": 0.58, "unenhanced_sommerfeld_coefficient_mJ_per_K2_per_mol_of_atoms": 1.36, "density_g_per_cm3": 3.73, "volume_Å3_per_atom": 21.83, "magnetic_order": "none", "dimensions_of_bonding": 3, "is_polar": false, "nearest_neighbours_Å": {"Al–Al": 2.55, "Mg–Al": 2.72, "La–Al": 3.34}, "neighbours": {"La": "14 Al at 3.34 to 3.67 Å and 2 Mg at 3.67 Å", "Mg": "8 Al (4 at 2.72 and 4 at 3.10 Å) and 4 La at 3.67 Å [distorted cuboctahedron]", "Al1": "4 Al at 2.72 Å, 4 Mg at 3.10 Å and 4 La at 3.67 Å [distorted cuboctahedron]", "Al2 and Al3": "8 Al (4 at 2.66 and 4 at 3.10 Å) and 4 La at 3.51 Å [distorted cuboctahedron]", "Al4": "5 Al (1 at 2.55 and 4 at 2.66 Å) and 4 La at 3.34 Å", "Al5": "3 Al (1 at 2.55 and 2 at 2.72 Å), 2 Mg at 2.72 Å and 4 La at 3.37 Å"}, "lowest_mixture_of_other_formulas": [{"formula": "LaAl3", "space_group": "P6_3/mmc", "share_of_atoms": 0.6, "formation_energy_eV_per_atom": -0.481, "structure_is_from": "the Materials Project"}, {"formula": "La3Al11", "space_group": "Immm", "share_of_atoms": 0.233, "formation_energy_eV_per_atom": -0.414, "structure_is_from": "the Materials Project"}, {"formula": "Mg3Al2", "space_group": "P4_132", "share_of_atoms": 0.167, "formation_energy_eV_per_atom": -0.018, "structure_is_from": "OQMD"}], "energy_above_that_mixture_meV_per_atom": 18}, "notes_on_the_results": {"notes": ["The relaxed crystal is itself among the listed phases, one from Alexandria.", "No lower state came from starting with parallel or opposed spins."]}, "run_times": {"relaxation_and_ground_state": ["The learned potential PET-MAD, first guess at the structure, which DFT may not use (10 atoms): 10 s on 4 vCPUs (Intel Xeon).", "r²SCAN single point, 8 runs: from 10 s (10 atoms, 144 k-points, light settings) to 32 s (20 atoms, 72 k-points, spin-polarised, light settings) on 4 vCPUs (AMD EPYC), summing to 2.7 min.", "r²SCAN single point, 2 runs (20 atoms, 72 k-points, spin-polarised, light settings): 14 to 15 s each on 16 vCPUs (AMD EPYC).", "r²SCAN relaxation (10 atoms, 196 k-points, 5 steps): 10 s on 16 vCPUs (AMD EPYC).", "r²SCAN single point with band energies (10 atoms, 196 k-points, bands at 121 k-points): 10 s on 16 vCPUs (AMD EPYC).", "Together these used 25 vCPU-minutes."]}}